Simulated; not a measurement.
{"series": "Pt(CH2CHCH)*, on the clean faces of conductors", "what_changes": "the face", "about": "These values are gathered from the members' own records, and the series may have further members that aren't given here. A pair of members is compared in the methods that have both. The methods disagree on it if two put it in opposite orders, each by more than any stated margin, and it's otherwise too close to tell if one is within that margin. Signs are counted likewise. A percentage is null where the mean size is within the margin. Agreement between methods doesn't show that they're right.", "quantities": [{"quantity": "the energy of Pt(solid) + 3 CH4(g) → Pt(CH2CHCH)* + 4 H2(g), in eV", "methods_and_checks": ["Plane-wave PAW DFT. rev-vdW-DF2 made the structures and vibrations, from starts that learned potentials proposed, and r²SCAN+rVV10, optB88-vdW and RPBE are single points on those structures. optB88-vdW is close kin to rev-vdW-DF2, so their agreement shows little, and RPBE has no dispersion, so it binds large fragments too weakly. A star marks what is adsorbed. Each fragment is alone in its cell on a clean face, where a film that grows is crowded and rough. Energies are electronic, with no zero-point energy unless they say so. Against 9 binding energies of H, O and small molecules on Ru, Rh and Ir, derived from measurements, the mean absolute error was 0.33 eV (29% of the mean size) in rev-vdW-DF2, 0.49 (43%) in r²SCAN+rVV10, 0.33 (29%) in optB88-vdW and 0.29 (25%) in RPBE. In rev-vdW-DF2, all of them were too strong. RPBE's error is mostly that of NH₃ and two alkanes, which it binds too weakly or not at all. In rev-vdW-DF2, 7 differences between them of over 0.2 eV (0.61 on average) were 25% off, and 100% had the right sign. So rev-vdW-DF2 missed our pass mark (0.2 eV and 25%, with differences under 50% off and 85% right in sign). Trends between faces are barely tested. No measured case had a halogen, a precursor or a large ligand, or was on Mo or a compound. In all 26 whole reactions that were checked against tabulated enthalpies (of metal halides, carbonyls and RuO₄), all four methods put the way from the gaseous precursor to the film too far uphill, by a mean 1.6 to 1.9 eV a molecule (47% to 57% of the mean size). Their spread doesn't show this error, and how it's shared among the steps is unknown."], "members": [{"member": "Pt(111)", "rev-vdW-DF2": 3.15, "r²SCAN+rVV10": 3.25, "optB88-vdW": 3.14, "RPBE": 4.25}, {"member": "PtSi(011)", "rev-vdW-DF2": 2.43, "r²SCAN+rVV10": 2.52, "optB88-vdW": 2.46, "RPBE": 3.24}], "agreement": {"margin": 0.05, "all methods but RPBE": {"on_each_member's_sign": {"agree": 2, "disagree": 0}, "on_each_pair's_order": {"agree": 1, "disagree": 0}}, "all methods": {"on_each_member's_sign": {"agree": 2, "disagree": 0}, "on_each_pair's_order": {"agree": 1, "disagree": 0}}, "r²SCAN+rVV10 against rev-vdW-DF2": {"on_each_member's_sign": {"agree": 2, "disagree": 0}, "on_each_pair's_order": {"agree": 1, "disagree": 0}, "mean_difference": 0.095, "mean_absolute_difference_as_percent_of_the_mean_size": 3.4, "mean_absolute_difference_in_changes_between_members_as_percent_of_their_mean_size": 1.4}, "optB88-vdW against rev-vdW-DF2": {"on_each_member's_sign": {"agree": 2, "disagree": 0}, "on_each_pair's_order": {"agree": 1, "disagree": 0}, "mean_difference": 0.01, "mean_absolute_difference_as_percent_of_the_mean_size": 0.7, "mean_absolute_difference_in_changes_between_members_as_percent_of_their_mean_size": 5.6}, "RPBE against rev-vdW-DF2": {"on_each_member's_sign": {"agree": 2, "disagree": 0}, "on_each_pair's_order": {"agree": 1, "disagree": 0}, "mean_difference": 0.955, "mean_absolute_difference_as_percent_of_the_mean_size": 34.2, "mean_absolute_difference_in_changes_between_members_as_percent_of_their_mean_size": 40.3}}}]}